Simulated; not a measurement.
{"material": "amorphous SiO₂/largely crystalline HfO₂ with an oxide layer of 75% La and 25% Hg", "family": "dipole layers between amorphous silica and largely crystalline hafnia", "design": {"dopant": "La", "codopant": "Hg", "share": 25}, "added_cations_1e14_per_cm2": {"Hg": 1.81, "La": 5.44}, "method": "Learned potentials made this structure. NEP89 quenched the two films, and PET-MAD relaxed them, and then, with every mass set to 25 u, melted the middle of the stack at 5000 K, held it at 3200 K for 4.5 ps, cooled it to 1400 K in 9 ps and then to 100 K, and relaxed it. r²SCAN at 500 eV (PAW, Γ point, dipole correction) then relaxed it for up to 12 steps, towards 0.12 eV/Å. Atoms tagged 0 stayed where the potentials put them, and those tagged 2 moved as one body. The undoped stacks' and crystalline oxides' values were calculated beforehand in the DFT code, with the same PAW files. A threshold shift is the vacuum step of a blank, which is the same stack with a layer of HfO₂, less this stack's.", "check_against_measurements": "This method missed its check: for six elements, differences between mean shifts were 0.32 V off, where 0.25 was allowed and predicting no change gives 0.44. That supports a large change's direction, and not its size. The other quantities are unchecked. No measured shift was compared for Hg.", "limits": "There is no silicon channel, gate metal or fixed charge, and the layer was put at the interface by hand. The potentials have no explicit long-range electrostatics. PET-MAD's energies favour large dipoles more than r²SCAN's do, so it probably exaggerates differences between layers. The slab's free faces can set its gap. The melt's height is fixed by an assumed volume for each oxide, which the added thickness mostly repeats.", "note": "This is one small glass. Its step scatters from glass to glass by 0.6 to 1.2 V, depending on the layer, so only the mean of many is a prediction. A state's shares are as the DFT code divides it among the atoms, and another division would give other shares.", "zero_of_the_shifts": "The blank only adds HfO₂ to HfO₂, which should shift nothing, yet its vacuum step lies 0.26 ± 0.05 V from that of the stack with no layer, for an unknown cause. So the zero of these shifts is unsure by about that much, and those from the blank were mostly more negative than the measured ones.", "threshold_shift_of_all_cells_V": {"mean": -0.756, "standard_error": 0.068, "cells": 102, "mean_from_the_stack_with_no_layer": -0.483}, "r2SCAN": {"vacuum_step_hafnia_less_silica_eV": -1.837, "slab_gap_eV": 3.656, "highest_filled_state_shares": {"Si": 0.02, "O": 0.89, "Hf": 0.01, "La": 0.02, "Hg": 0.07}, "lowest_empty_state_shares": {"Si": 0.02, "O": 0.5, "Hf": 0.05, "La": 0.05, "Hg": 0.37}, "threshold_shift_V": -0.255, "largest_force_left_eV_per_angstrom": 0.063, "dopants": {"Hg": {"effective_coordination_number": 2.21, "oxygen_bond_angstrom": 2.014, "share_of_its_oxygens_on_Si": 0.4, "share_of_its_oxygens_on_Hf": 0.4}, "La": {"effective_coordination_number": 5.23, "oxygen_bond_angstrom": 2.406, "share_of_its_oxygens_on_Si": 0.5, "share_of_its_oxygens_on_Hf": 0.46}}, "Si_O_Si_bridges": 42, "oxygens_on_one_Si": 12, "O_O_bonds": 0}, "structure_from_the_learned_potentials": {"cell_angstrom": [10.5, 10.5, 30.0], "elements": "Si O Si Si Si O O O O Si O O Si O O O O O Si O O Si O O Si Si O Si O Si O O O O Si O O Si O Si O O O Si Si O Si Si Si O Si O O O Si O O O O O O O O Si O O O O O Si O O O Hf Hf Hf Hf Hf Hf O Hf O Hf O O O O O Hf Hf O O O O Hf O O O Hf O O O O O Hf O O O O Hf Hf Hf Hf O O O O O O O O Hf O Hf O O O Hf O O O O Hf O O O O Hf O Hf O O Hf O La O La La Hg O La O La O O O Hg O O O La O O", "tags": "1111011000111011111000110010011000100100011110010011110001100100001101111212212111112121222112222111121212112122121122111121122111221122222212221111111111111111111", "positions_angstrom": [[9.26, 8.377, 12.121], [6.949, 7.08, 14.988], [7.81, 0.138, 13.898], [2.697, 7.936, 9.609], [8.864, 7.868, 6.639], [10.423, 2.261, 12.304], [2.31, 7.716, 11.179], [5.533, 2.681, 6.977], [7.373, 4.471, 6.337], [2.384, 2.802, 9.192], [5.089, 8.969, 13.558], [9.234, 3.917, 10.605], [2.879, 5.222, 13.79], [10.433, 10.126, 8.867], [5.238, 0.25, 10.927], [9.152, 1.394, 10.106], [9.144, 8.303, 10.517], [3.25, 1.637, 9.956], [7.902, 7.562, 9.695], [9.747, 3.645, 5.688], [7.304, 3.575, 8.781], [9.928, 2.061, 6.068], [6.094, 4.937, 12.973], [8.364, 9.549, 12.809], [4.35, 5.27, 9.096], [6.373, 3.944, 7.487], [3.34, 9.423, 9.602], [0.784, 9.171, 7.855], [3.167, 4.187, 8.977], [1.805, 7.971, 12.698], [0.261, 8.444, 12.661], [6.188, 0.344, 5.958], [8.029, 0.079, 7.803], [1.421, 7.861, 8.541], [10.117, 2.561, 10.778], [2.064, 2.247, 7.729], [4.922, 0.519, 8.31], [5.032, 4.282, 11.946], [10.311, 8.581, 6.718], [8.949, 4.845, 6.469], [3.718, 6.763, 9.176], [1.925, 6.535, 13.455], [8.568, 6.98, 12.625], [8.501, 4.561, 9.333], [4.17, 0.314, 9.703], [1.906, 10.106, 7.172], [2.13, 1.106, 6.596], [7.03, 8.316, 16.007], [5.07, 1.144, 6.81], [5.334, 5.141, 7.828], [5.28, 1.169, 12.264], [6.597, 0.933, 13.186], [5.275, 2.71, 11.813], [7.945, 5.949, 9.904], [7.746, 10.481, 6.197], [3.649, 1.097, 6.012], [9.071, 6.394, 5.964], [5.172, 5.031, 10.496], [3.498, 4.631, 12.398], [9.815, 1.931, 7.697], [0.899, 1.515, 5.597], [8.867, 1.114, 14.596], [9.45, 4.824, 8.026], [9.256, 0.728, 8.636], [8.181, 7.773, 8.124], [7.981, 8.925, 5.758], [4.082, 5.62, 14.787], [8.363, 8.191, 16.994], [8.751, 1.072, 5.48], [3.895, 9.933, 13.996], [6.554, 8.046, 10.386], [1.002, 2.913, 9.997], [3.039, 8.321, 17.936], [6.962, 9.083, 24.09], [5.014, 7.361, 18.361], [8.712, 6.498, 22.992], [5.21, 1.247, 22.989], [3.335, 4.819, 20.406], [5.21, 6.496, 22.993], [4.974, 3.024, 16.245], [9.851, 4.112, 17.348], [5.772, 8.629, 16.986], [7.036, 5.171, 20.279], [1.832, 8.984, 20.467], [1.709, 10.378, 24.46], [10.19, 3.199, 19.211], [10.465, 5.09, 22.512], [1.7, 6.228, 20.874], [10.461, 9.085, 24.091], [1.71, 6.497, 22.996], [10.458, 10.339, 22.507], [1.71, 1.006, 20.854], [3.144, 0.767, 18.643], [3.459, 10.334, 22.505], [10.461, 3.833, 24.093], [6.962, 2.36, 22.701], [1.708, 2.683, 24.517], [5.138, 5.809, 20.808], [8.835, 7.265, 18.816], [0.682, 0.293, 15.757], [8.554, 9.016, 20.096], [8.712, 7.934, 24.518], [8.395, 5.226, 18.294], [5.21, 10.375, 24.462], [6.826, 10.089, 20.369], [10.462, 7.616, 22.701], [7.102, 0.657, 18.69], [3.42, 3.384, 18.981], [8.709, 10.376, 24.466], [3.491, 10.294, 20.378], [8.712, 1.248, 22.991], [3.461, 9.083, 24.09], [10.435, 10.019, 20.315], [1.711, 7.937, 24.52], [5.197, 0.889, 20.892], [3.268, 6.087, 18.838], [6.963, 10.333, 22.506], [3.46, 7.609, 22.704], [5.078, 9.05, 19.828], [1.612, 3.697, 20.674], [6.832, 7.04, 19.221], [1.639, 2.268, 19.154], [10.46, 2.367, 22.698], [8.178, 2.418, 19.415], [0.272, 5.898, 18.623], [6.962, 7.61, 22.702], [8.708, 5.125, 24.463], [1.684, 7.418, 19.187], [8.572, 3.854, 20.871], [8.627, 2.519, 17.348], [5.211, 2.683, 24.515], [3.457, 5.082, 22.51], [10.363, 4.791, 20.487], [6.501, 3.467, 19.427], [6.958, 5.084, 22.507], [3.46, 2.36, 22.702], [5.209, 5.124, 24.465], [3.459, 3.832, 24.093], [8.712, 2.684, 24.519], [1.708, 1.249, 22.988], [7.308, 9.785, 15.252], [5.211, 7.934, 24.516], [6.961, 3.831, 24.091], [1.711, 5.126, 24.472], [9.223, 0.148, 16.89], [1.207, 3.185, 17.208], [6.067, 7.327, 12.475], [6.31, 4.773, 15.456], [9.299, 5.693, 13.944], [5.31, 5.798, 17.2], [3.233, 4.482, 16.827], [8.652, 0.978, 20.836], [0.559, 2.24, 14.404], [0.024, 8.512, 18.729], [3.944, 0.837, 13.126], [9.617, 4.327, 15.341], [2.012, 9.637, 16.737], [3.915, 10.423, 15.532], [1.988, 4.135, 14.572], [8.897, 6.362, 20.767], [5.057, 1.045, 17.25], [0.119, 0.713, 18.771], [2.513, 9.144, 13.555]]}, "structure_after_r2SCAN": {"cell_angstrom": [10.5, 10.5, 30.0], "elements": "Si O Si Si Si O O O O Si O O Si O O O O O Si O O Si O O Si Si O Si O Si O O O O Si O O Si O Si O O O Si Si O Si Si Si O Si O O O Si O O O O O O O O Si O O O O O Si O O O Hf Hf Hf Hf Hf Hf O Hf O Hf O O O O O Hf Hf O O O O Hf O O O Hf O O O O O Hf O O O O Hf Hf Hf Hf O O O O O O O O Hf O Hf O O O Hf O O O O Hf O O O O Hf O Hf O O Hf O La O La La Hg O La O La O O O Hg O O O La O O", "tags": "1111011000111011111000110010011000100100011110010011110001100100001101111212212111112121222112222111121212112122121122111121122111221122222212221111111111111111111", "positions_angstrom": [[9.156, 8.208, 12.103], [6.684, 6.792, 14.848], [7.576, -0.138, 13.85], [2.678, 7.924, 9.608], [8.864, 7.868, 6.639], [10.375, 2.208, 12.273], [2.256, 7.705, 11.17], [5.533, 2.681, 6.977], [7.373, 4.471, 6.337], [2.384, 2.802, 9.192], [4.956, 8.829, 13.554], [9.24, 3.93, 10.602], [2.61, 5.074, 13.678], [10.433, 10.126, 8.867], [5.17, 0.189, 10.927], [9.126, 1.405, 10.09], [9.1, 8.22, 10.501], [3.231, 1.622, 9.947], [7.847, 7.531, 9.67], [9.747, 3.645, 5.688], [7.304, 3.575, 8.781], [9.928, 2.061, 6.068], [5.902, 4.837, 12.975], [8.096, 9.27, 12.753], [4.35, 5.27, 9.096], [6.373, 3.944, 7.487], [3.307, 9.411, 9.582], [0.784, 9.171, 7.855], [3.167, 4.187, 8.977], [1.674, 7.892, 12.675], [0.14, 8.416, 12.652], [6.188, 0.344, 5.958], [8.029, 0.079, 7.803], [1.421, 7.861, 8.541], [10.104, 2.559, 10.754], [2.064, 2.247, 7.729], [4.922, 0.519, 8.31], [4.869, 4.188, 11.927], [10.311, 8.581, 6.718], [8.949, 4.845, 6.469], [3.718, 6.763, 9.176], [1.708, 6.413, 13.346], [8.532, 6.77, 12.553], [8.497, 4.556, 9.328], [4.139, 0.295, 9.684], [1.906, 10.106, 7.172], [2.13, 1.106, 6.596], [6.673, 8.01, 15.887], [5.07, 1.144, 6.81], [5.334, 5.141, 7.828], [5.127, 1.063, 12.285], [6.447, 0.799, 13.194], [5.109, 2.613, 11.863], [7.873, 5.92, 9.871], [7.746, 10.481, 6.197], [3.649, 1.097, 6.012], [9.071, 6.394, 5.964], [5.123, 4.976, 10.512], [3.317, 4.538, 12.304], [9.815, 1.931, 7.697], [0.899, 1.515, 5.597], [8.726, 0.74, 14.517], [9.45, 4.824, 8.026], [9.256, 0.728, 8.636], [8.181, 7.773, 8.124], [7.981, 8.925, 5.758], [3.76, 5.408, 14.757], [7.957, 7.836, 16.922], [8.751, 1.072, 5.48], [3.777, 9.793, 14.053], [6.492, 8.008, 10.342], [0.999, 2.914, 9.994], [2.581, 7.728, 17.705], [6.48, 8.501, 23.935], [4.585, 6.956, 18.188], [8.23, 5.917, 22.836], [4.727, 0.665, 22.833], [2.895, 4.284, 20.234], [4.728, 5.914, 22.837], [4.552, 2.801, 16.084], [9.38, 3.661, 17.19], [5.367, 8.169, 16.822], [6.583, 4.616, 20.035], [1.395, 8.441, 20.316], [1.226, 9.796, 24.304], [9.75, 2.734, 19.038], [9.983, 4.508, 22.357], [1.208, 5.681, 20.713], [9.979, 8.504, 23.936], [1.228, 5.915, 22.84], [9.975, 9.757, 22.352], [1.221, 0.475, 20.706], [2.633, 0.259, 18.528], [2.976, 9.752, 22.349], [9.979, 3.251, 23.938], [6.48, 1.778, 22.546], [1.226, 2.102, 24.361], [4.704, 5.182, 20.655], [8.364, 6.806, 18.683], [0.506, -0.026, 15.684], [8.108, 8.481, 20.026], [8.23, 7.352, 24.363], [7.883, 4.797, 18.055], [4.728, 9.794, 24.306], [6.359, 9.519, 20.218], [9.98, 7.034, 22.545], [6.679, 0.127, 18.588], [3.036, 2.855, 18.772], [8.226, 9.794, 24.31], [3.002, 9.779, 20.24], [8.23, 0.666, 22.835], [2.979, 8.501, 23.934], [9.974, 9.501, 20.186], [1.228, 7.355, 24.364], [4.726, 0.363, 20.718], [2.832, 5.602, 18.742], [6.48, 9.751, 22.35], [2.978, 7.027, 22.548], [4.576, 8.519, 19.721], [1.181, 3.157, 20.476], [6.374, 6.602, 19.134], [1.18, 1.772, 18.956], [9.978, 1.785, 22.543], [7.811, 1.84, 19.256], [-0.202, 5.404, 18.469], [6.479, 7.028, 22.546], [8.225, 4.543, 24.307], [1.224, 6.908, 19.027], [8.098, 3.323, 20.664], [8.208, 2.035, 17.19], [4.728, 2.102, 24.36], [2.975, 4.5, 22.354], [9.923, 4.285, 20.33], [6.091, 2.88, 19.139], [6.476, 4.502, 22.352], [2.978, 1.778, 22.546], [4.726, 4.543, 24.31], [2.977, 3.25, 23.937], [8.23, 2.102, 24.363], [1.226, 0.667, 22.832], [7.052, 9.48, 15.178], [4.729, 7.353, 24.36], [6.479, 3.249, 23.935], [1.228, 4.544, 24.316], [8.987, -0.328, 16.698], [0.776, 2.756, 17.027], [5.983, 7.219, 12.41], [6.009, 4.494, 15.385], [9.068, 5.355, 13.818], [4.921, 5.345, 17.164], [2.814, 4.196, 16.648], [8.207, 0.426, 20.718], [0.372, 1.944, 14.38], [-0.431, 8.035, 18.613], [3.807, 0.684, 13.146], [9.199, 3.95, 15.203], [1.781, 9.201, 16.546], [3.74, 10.263, 15.593], [1.651, 3.987, 14.394], [8.425, 5.803, 20.599], [4.656, 1.089, 17.487], [-0.405, 0.272, 18.688], [2.393, 8.997, 13.603]]}, "run_times": ["melt and quench of 2 cells with the learned potential PET-MAD, 64 runs (163 atoms): 2,840 to 6,545 s each on 4 vCPUs (AMD EPYC, Intel Xeon).", "r²SCAN relaxation, 112 runs (163 atoms): 130 to 1,193 s each on 16 vCPUs (AMD EPYC, Intel Xeon).", "HSE06 single point, 4 runs (163 atoms): 837 to 1,008 s each on 16 vCPUs (Intel Xeon)."]}